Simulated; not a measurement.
{"formula": "Y4CoAu", "space_group": "P-1", "property": "Bader charges", "method": {"name": "r²SCAN, with Bader's analysis of the density", "program": "our DFT code", "known_error": "In our tests on over 100 crystals, our DFT code's and VASP's mean charges of an element differed by 0.01 e in the median, and by about 0.3 e at most, in perchlorates, where our DFT code's match a calculation with all the electrons."}, "notes": ["Sites are numbered by element in the order of the structure's list, and are given only where an element's atoms differ by 0.05 e or more.", "A Bader charge is not an oxidation state: in a salt it's usually smaller, and in an alloy it also counts how the atoms share the space.", "Our own script averages the atoms' charges, and gives any maximum of the density on a bond between two like atoms of a non-metal or metalloid to those atoms.", "Electrons between the atoms, as in an electride, count as an atom's unless the density has a maximum there.", "The values leave out spin–orbit coupling.", "The remaining notes are on the crystal's structure and ground state.", "r²SCAN puts the magnetic metals Cr, Fe and Co too low in energy beside many of their compounds, so one that has been made can seem unstable, most of all where that element is among its competing phases.", "r²SCAN can give a metal moments that are too large, or that the real one lacks, and can choose the wrong order."], "caution": "The crystal's structure or ground state is in some doubt; see the notes after the results.", "values": {"mean_charges_e": {"Y": 1.25, "Co": -2.35, "Au": -2.64}, "charges_of_unlike_sites_e": {"Y1": 1.17, "Y2": 1.35, "Y3": 1.18, "Y4": 1.28}, "mean_basin_volumes_Å3": {"Y": 21.1, "Co": 29.4, "Au": 42.4}}, "structure": {"cell": {"a": 6.274, "b": 7.37, "c": 7.765, "alpha": 109.77, "beta": 100.64, "gamma": 104.75}, "sites": [["Y", "2i", 0.017, 0.36, 0.2302], ["Y", "2i", 0.1851, 0.8546, 0.2735], ["Y", "2i", 0.3682, 0.1612, 0.9696], ["Y", "2i", 0.3823, 0.3821, 0.6547], ["Co", "2i", 0.2498, 0.5053, 1], ["Au", "2i", 0.3694, 0.783, 0.6244]], "relaxed_in": "r²SCAN", "starting_structure": "a calculated one from the Alexandria database"}, "ground_state": {"method": "r²SCAN", "program": "our DFT code", "energy_above_hull_meV_per_atom": 68, "magnetic_order": "antiferromagnetic"}, "notes_on_the_results": {"notes": ["The remaining notes are on the crystal's structure and ground state.", "The crystal's relaxation began in space group C2/c with 12 atoms in the primitive cell, and didn't keep that symmetry.", "Against the structure on which the magnetic orders were first compared, the lowest one's relaxation strains the crystal by up to 8.2% and shifts atoms by up to 0.20 Å."]}, "run_times": {"this_property": ["Our DFT code, r²SCAN single point with Bader charges, with its SCF unconverged (24 atoms, 168 k-points, spin-polarised): 24 min on 16 vCPUs (Intel Xeon).", "Our DFT code, r²SCAN single point with Bader charges (24 atoms, 168 k-points, spin-polarised): 42 min on 32 vCPUs (Intel Xeon).", "Together these used 29 vCPU-hours."]}}